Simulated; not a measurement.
{"formula": "Cs4(HSeO4)2(H3AsO4)(SeO4)", "space_group": "P2_1", "property": "elastic stiffness", "method": {"name": "r²SCAN, from the stresses under strains of about 1% with the atoms relaxed, at 0 K", "program": "dft", "known_error": "In our tests of r²SCAN on semiconductors and insulators without moments, the bulk modulus was typically 6% from the measured one (167 crystals), and the shear modulus 4%, mostly too high (57)."}, "notes": ["The constants are the independent ones, in Voigt's notation, with x along a and y in the plane of a and b.", "The first three moduli are a polycrystal's, as Hill's means of Reuss's and Voigt's bounds, and they give the sound speeds and the Debye temperature. The hydrostatic bulk modulus is a single crystal's, in the limit of zero pressure. The minimum conductivity is Cahill's estimate of what vibrations alone would carry in the same solid fully disordered, at high temperature, and isn't the crystal's.", "An elastically stable crystal can still have unstable vibrations.", "The remaining notes are on the crystal's structure and ground state.", "The gap in r²SCAN is typically 20 to 30% too narrow, by our tests."], "caution": "The crystal's structure or ground state is in some doubt; see the notes after the results.", "structure": {"cell": {"a": 5.938, "b": 13.9, "c": 11.968, "beta": 96.19}, "sites": [["Cs", "2a", 0.2058, 0, 0.4074], ["Cs", "2a", 0.2231, 0.2565, 0.1364], ["Cs", "2a", 0.2835, 0.0174, 0.8626], ["Cs", "2a", 0.2924, 0.2786, 0.5841], ["H", "2a", 0.1297, 0.6782, 0.3231], ["H", "2a", 0.1096, 0.9192, 0.0887], ["H", "2a", 0.2301, 0.6428, 0.0203], ["H", "2a", 0.3678, 0.6028, 0.6838], ["H", "2a", 0.404, 0.3257, 0.8924], ["As", "2a", 0.2533, 0.7696, 0.1426], ["Se", "2a", 0.2251, 0.7544, 0.6487], ["Se", "2a", 0.2468, 0.5099, 0.8683], ["Se", "2a", 0.2723, 0.5262, 0.3579], ["O", "2a", 0.0207, 0.2014, 0.3574], ["O", "2a", 0.0324, 0.0153, 0.1331], ["O", "2a", 0.0666, 0.6174, 0.3537], ["O", "2a", 0.1431, 0.6648, 0.0853], ["O", "2a", 0.184, 0.7831, 0.2708], ["O", "2a", 0.1574, 0.858, 0.0499], ["O", "2a", 0.2063, 0.4606, 0.2468], ["O", "2a", 0.2448, 0.4719, 0.4755], ["O", "2a", 0.2858, 0.8133, 0.7653], ["O", "2a", 0.2643, 0.8146, 0.5365], ["O", "2a", 0.3411, 0.4182, 0.9475], ["O", "2a", 0.3152, 0.4974, 0.7394], ["O", "2a", 0.3593, 0.6097, 0.9243], ["O", "2a", 0.4279, 0.6622, 0.6493], ["O", "2a", 0.4589, 0.2612, 0.8641], ["O", "2a", 0.4851, 0.0808, 0.6441]], "relaxed_in": "r²SCAN", "starting_structure": "a calculated one from the Materials Project"}, "values": {"bulk_modulus_GPa": 18.5, "shear_modulus_GPa": 7.1, "young_modulus_GPa": 18.9, "poisson_ratio": 0.33, "elastically_stable": true, "elastic_constants_GPa": {"C11": 23.7, "C12": 14.0, "C13": 15.3, "C22": 28.2, "C23": 13.7, "C33": 29.7, "C44": 9.3, "C55": 8.2, "C66": 7.5, "C15": 2.6, "C25": -3.1, "C35": 1.9, "C46": -1.6}, "density_g_per_cm3": 3.73, "hydrostatic_bulk_modulus_GPa": 18.4, "bulk_modulus_bounds_GPa": [18.4, 18.6], "shear_modulus_bounds_GPa": [6.6, 7.6], "universal_anisotropy_index": 0.74, "bulk_over_shear_modulus": 2.61, "young_moduli_along_x_y_z_GPa": [12.5, 16.1, 18.5], "linear_compressibilities_along_x_y_z_per_TPa": [24.1, 16.1, 14.1], "longitudinal_sound_speed_km_per_s": 2.74, "transverse_sound_speed_km_per_s": 1.38, "mean_sound_speed_km_per_s": 1.55, "debye_temperature_K": 179, "minimum_lattice_thermal_conductivity_W_per_m_K": 0.46}, "measured": ["Measured: density 3.78 g/cm³ (calculated from unit cell, X-ray).", "Measured: density 3.782 g/cm³ (directly measured)."], "ground_state": {"method": "r²SCAN", "program": "dft", "energy_above_hull_meV_per_atom": 0, "magnetic_order": "none"}, "notes_on_the_results": {"notes": ["The remaining notes are on the crystal's structure and ground state.", "The crystal's relaxation moved far from the starting structure."]}, "run_times": {"this_property": ["r²SCAN relaxation in a fixed cell for the elastic constants, 9 runs (58 atoms, 24 k-points): from 2.0 min (5 steps) to 4.7 min (7 steps) on 16 vCPUs (Intel Xeon), summing to 27 min."]}}